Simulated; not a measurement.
{"formula": "Li8Nb2O9", "space_group": "P-1", "property": "point defect", "of": {"defect": "Ti on Nb's site", "site": ["Nb", "2i", 0.1413, 0.1245, 0.8565]}, "method": {"name": "HSE06 supercell at one k-point, with the atoms held where r²SCAN left them after a search in PBEsol, and corrected for its size", "program": "VASP 6.6.1, with our DFT code for the band gap and the permittivities, and pydefect 0.10.1 for the correction"}, "notes": ["VASP then ran HSE06 on four of the defect's structures and on the perfect cell, with the atoms held. Those are the states that were stable in r²SCAN or might become so, with any other spin that lay lowest in PBEsol but that neither of the two could hold, and the hybrid hasn't tested any other charge. The valence-band top is the perfect cell's highest level, moved by r²SCAN's step from its k-point to the true top, and the gap of 4.9 eV is HSE06's by our DFT code.", "Where Ti has a partly filled d or f shell, its levels are less sure, since its structures and spins come from semilocal functionals, and a hybrid too can misplace such a shell.", "This Ti has no valence electron left to give once the defect's charge is −1, so at +1 the further holes are on the host's atoms. Only the nearest neighbours are listed, so longer bonds may be left out.", "In such a compound of Nb, HSE06's gap may be too wide as well as too narrow, and the levels' depths err with it.", "The remaining notes are on the crystal's structure and ground state.", "In a wide-gap oxide of Ti, V, Nb, Ta, Mo or W, the gap in r²SCAN is typically 0 to 15% below the measured edge of absorption, by our tests."], "caution": "Some of these results are doubtful; see the notes after them.", "values": {"host_band_gap_eV": 4.94, "stable_charges": [1, -1], "transition_levels": [{"charges": "+1/-1", "above_valence_band_eV": 1.22, "below_conduction_band_eV": 3.72}]}, "structure": {"cell": {"a": 5.845, "b": 8.763, "c": 15.144, "alpha": 87.15, "beta": 79.16, "gamma": 70.65}, "sites": [["Li", "2i", 0.0216, 0.1257, 0.0429], ["Li", "2i", 0.0672, 0.6216, 0.462], ["Li", "2i", 0.0913, 0.8776, 0.7368], ["Li", "2i", 0.0957, 0.4083, 0.1429], ["Li", "2i", 0.1705, 0.6239, 0.2383], ["Li", "2i", 0.1751, 0.8702, 0.5372], ["Li", "2i", 0.2056, 0.3732, 0.9605], ["Li", "2i", 0.2445, 0.909, 0.3459], ["Li", "2i", 0.2856, 0.6274, 0.0498], ["Li", "2i", 0.2897, 0.3758, 0.7625], ["Li", "2i", 0.3297, 0.1289, 0.4456], ["Li", "2i", 0.3684, 0.8394, 0.1599], ["Li", "2i", 0.416, 0.3789, 0.5235], ["Li", "2i", 0.4395, 0.8771, 0.9781], ["Li", "2i", 0.4496, 0.1246, 0.261], ["Li", "2i", 0.4741, 0.6589, 0.6483], ["Nb", "2i", 0.0065, 0.3735, 0.3498], ["Nb", "2i", 0.1413, 0.1245, 0.8565], ["Nb", "2i", 0.2426, 0.1274, 0.6385], ["Nb", "2i", 0.3924, 0.6237, 0.8553], ["O", "2i", 0.0229, 0.3555, 0.8567], ["O", "2i", 0.0367, 0.1369, 0.5546], ["O", "2i", 0.0422, 0.8739, 0.2523], ["O", "2i", 0.1005, 0.6342, 0.9404], ["O", "2i", 0.1034, 0.3764, 0.6574], ["O", "2i", 0.1302, 0.1431, 0.3436], ["O", "2i", 0.1462, 0.8877, 0.0629], ["O", "2i", 0.193, 0.6235, 0.7494], ["O", "2i", 0.2053, 0.3842, 0.4365], ["O", "2i", 0.2638, 0.8731, 0.8429], ["O", "2i", 0.2775, 0.6142, 0.5593], ["O", "2i", 0.3094, 0.3725, 0.2471], ["O", "2i", 0.3401, 0.113, 0.9437], ["O", "2i", 0.359, 0.8961, 0.643], ["O", "2i", 0.4217, 0.364, 0.0563], ["O", "2i", 0.4238, 0.1251, 0.7506], ["O", "2i", 0.4747, 0.8575, 0.441], ["O", "2i", 0.4882, 0.6059, 0.1558]], "relaxed_in": "r²SCAN", "starting_structure": "a calculated one from the Materials Project"}, "ground_state": {"method": "r²SCAN", "program": "our DFT code", "energy_above_hull_meV_per_atom": 0, "magnetic_order": "none"}, "notes_on_the_results": {"notes": ["Charges from +3 to −1 were calculated, in a supercell of 152 atoms whose images lie 8.8 Å apart. There, at one mean-value k-point, away from Γ, VASP relaxed 18 defect structures with PBEsol, and then, with r²SCAN, the best at each charge that the defect held. A relaxation stops, often at its first step in the second functional, once it is predicted to gain under 4 meV more in the first or 8 meV in the second, and that gain is counted. One that runs out of steps may have up to 50 meV left. The size correction (after Kumagai and Oba) uses a static permittivity of 18 to 21 by axis. Of three sites it is on the one that is lowest at a charge of −1, by 0.07 and 0.12 eV in PBEsol. Its other charges were started only there, and on another site its levels may differ. Of the four sites that Nb has, only three were calculated.", "As the Fermi level rises through the gap, the defect's charge goes from +1 to −1. (+1/−1) lies 1.22 eV above the valence-band top and 3.72 eV below the conduction-band bottom. It takes more than one electron at once (negative U), and there the charge 0 lies 0.31 eV higher.", "Counting from the valence-band top, the study from r²SCAN's energies, in the same gap, has (+1/−1) at 1.11 eV.", "At a charge of −1, it has 6 O at 1.86 to 2.14 Å, where Nb had 6 O at 1.89 to 2.13 Å. At a charge of +1, it has 6 O at 1.84 to 2.14 Å, where Nb had 6 O at 1.89 to 2.13 Å, and lies 0.4 Å off the site, and one O atom has moved 0.7 Å off its site, and two O have formed a bond of 1.54 Å.", "At a charge of +2, HSE06 leaves a force of 1.7 eV/Å, net of any in the perfect cell, on an atom of a localised state that misses being stable by 0.08 eV, so that state might gain up to some tenths of an eV by relaxing."], "on_the_method": {"known_error": "Only two deep acceptors' levels were checked, which were 0.06 and 0.13 eV deeper than measured."}}, "run_times": {"this_property": ["Our DFT code, r²SCAN single point (76 atoms, 16 k-points): 25 s on 4 vCPUs (Intel Xeon 6975P-C).", "Our DFT code, HSE06 single point with band energies (76 atoms, 12 k-points, bands at 3 k-points): 5.0 min on 32 vCPUs (Intel Xeon).", "Our DFT code, r²SCAN single point with band energies (76 atoms, 30 k-points, bands at 4 k-points): 11 s on 16 vCPUs (AMD EPYC).", "Our DFT code, r²SCAN DFPT Γ-point phonons, permittivity and Born charges with their ground state (76 atoms, 16 k-points, further k-points of its own for the field's response): 13 s on one H100 GPU.", "pydefect, finite-size charge corrections, 22 runs: 2 to 4 s each on 4 vCPUs, summing to 63 s.", "Its runs, timed or not, include those on the perfect crystal, and the semilocal search for the defect's structures."]}}